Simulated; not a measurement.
{"formula": "MgCdSe2", "space_group": "R3m", "property": "point defect", "of": {"defect": "N on Se's site", "site": ["Se", "3a", 0, 0, 0.3709]}, "method": {"name": "r²SCAN+rVV10 supercell at one k-point, searched from several starting structures in PBEsol, corrected for its size, and set against HSE06's band edges", "program": "VASP 6.6.1, with our DFT code for the band edges and the permittivity, and pydefect 0.10.1 for the correction", "known_error": "Twenty-four acceptors' levels were 0.26 eV from measured ones on average, and mostly too deep, and localised holes were up to 0.8 eV too deep; formation energies were 0.5 eV off for Schottky and Frenkel pairs, nearly all in halides, and a like calculation of neutral oxygen vacancies was 0.8 eV off."}, "notes": ["Charges from +3 to −1 were calculated, in a supercell of 48 atoms whose images lie 11.3 Å apart. There, at one mean-value k-point, away from Γ, VASP relaxed 21 defect structures with PBEsol, and then, with r²SCAN+rVV10, the best at each charge that the defect held. A relaxation stops, often at its first step in the second functional, once it is predicted to gain under 4 meV more in the first or 8 meV in the second, and that gain is counted. One that runs out of steps may have up to 50 meV left. The size correction (after Kumagai and Oba) uses a static permittivity of 7.9 to 8.1 by axis. Of two sites it is on the one that is lowest at a charge of −1, by 0.33 eV in PBEsol. Its other charges were started only there, and on another site its levels may differ.", "N₂ is taken as no richer than at 1000 K and 1 bar, and all else is at 0 K.", "Only the nearest neighbours are listed, so longer bonds may be left out.", "The remaining notes are on the crystal's structure and ground state.", "The gap in r²SCAN+rVV10 is typically 20 to 30% too narrow, by our tests."], "caution": "Some of these results are doubtful; see the notes after them.", "values": {"host_band_gap_eV": 2.31, "stable_charges": [0, -1], "further_charges_may_be_stable": true, "transition_levels": [{"charges": "0/-1", "above_valence_band_eV": 0.39, "below_conduction_band_eV": 1.93}], "formation_energy_with_fermi_level_at_valence_band_top_eV": {"+3": 3.31, "+2": 3.31, "+1": 3.29, "0": 3.12, "-1": 3.51}, "formation_energy_with_fermi_level_in_mid_gap_eV": 2.35, "growth_for_these_energies": {"favours_the_defect": "most", "chemical_potentials_from_elements_at_0_K_eV": {"N": -1.03, "Se": -1.45}, "in_equilibrium_with": ["the phases into which the crystal would decompose, in its place", "elemental Cd", "N₂ gas at 1000 K and 1 bar", "solid CdSe from the Materials Project"]}, "unpaired_electrons": {"0": 1, "-1": 0}}, "structure": {"cell": {"a": 4.256, "c": 20.802}, "sites": [["Mg", "3a", 0, 0, 0], ["Cd", "3a", 0, 0, 0.4979], ["Se", "3a", 0, 0, 0.3709], ["Se", "3a", 0, 0, 0.8768]], "relaxed_in": "r²SCAN+rVV10", "starting_structure": "a calculated one from the Alexandria database"}, "ground_state": {"method": "r²SCAN+rVV10", "program": "our DFT code", "energy_above_hull_meV_per_atom": 15, "magnetic_order": "none"}, "notes_on_the_results": {"notes": ["Aligned by the mean electrostatic potential, HSE06's valence-band top lies 0.30 eV below r²SCAN+rVV10's, and its conduction-band bottom 0.18 eV above r²SCAN+rVV10's, whose gap is 1.84 eV with the supercell's settings. Unless it is said below, a deep level stays put while those edges move, so its depth changes by that edge's shift.", "At the level (0/−1) the hole is localised on a single N (one with 1 Cd and 3 Mg neighbours), though it is at the point of spreading. Its energy is taken from the orbital that it empties, in the distorted cell with that orbital filled, since r²SCAN would spread it out, and moves with the valence-band top from r²SCAN to HSE06. In our tests holes that spread this far over their neighbours came out 0.2 to 0.3 eV too deep in a cell of the usual size. It isn't known whether the defect can turn positive, since no starting structure put a second hole into the first one's distortion.", "At a charge of −1, it has 3 Mg at 2.03 Å and 1 Cd at 2.19 Å, where Se had 3 Mg at 2.58 Å and 1 Cd at 2.64 Å. At a charge of 0 the defect has the localised hole. 47% of its orbital is on one N, with 9% on one Cd and 8% on one Se nearby. The N's 3 bonds to Mg, of 2.03 Å, lengthen by between 0.07 and 0.09 Å, and its bond to Cd, of 2.19 Å, lengthens by 0.22 Å.", "At a charge of +1 it or the atoms near it can rearrange, but the best such structure that was found misses being stable by 0.16 eV where it comes nearest: it has 1 Se at 1.99 Å and 3 Mg at 2.09 Å, where Se had 3 Mg at 2.58 Å and 1 Cd at 2.64 Å (of which 1 Cd is now 4.53 Å away), and lies 1.1 Å off the site, and one Se atom has moved 1.2 Å towards the defect's site.", "These energies put the crystal 15 meV per atom above its competing phases of other formulas, which is within the functional's error, so it is taken as level with them, which narrows the chemical potentials' range or fixes them.", "The following capture's numbers are only for information, and aren't settled, since the carrier is loosely trapped, and in GaN such a one's emission came out 0.8 eV too low. At a charge of 0 the defect can capture an electron from the conduction-band bottom, which frees 1.92 eV. The atoms then move, by 3.8 amu^½ Å in mass-weighted distance, and give 0.51 eV to phonons, so the emission peaks at 1.42 eV. Of that relaxation, 0.13 eV is the correction for the cell's size, mostly for the ions' polarisation beyond it. The motion and its forces are only those within the cell. By the forces that set off that motion, the phonons' mean energy is 32 meV, and so the Huang–Rhys factor is 16. That makes the band 0.30 eV wide at half its height in the cold, and 0.40 eV at 300 K. The two states' parabolas cross 0.99 eV up, which is the classical barrier to capture without light. Any error in HSE06's gap passes into these energies.", "Another form of this crystal is 1 meV per atom lower, so this one may be unstable to a distortion that this supercell can't hold."]}, "run_times": {"this_property": ["Our DFT code, r²SCAN single point, 2 runs (4 atoms): 6 s (108 k-points) and 9 s (392 k-points) on 4 vCPUs (AMD EPYC).", "Our DFT code, r²SCAN single point with band energies, 3 runs (4 atoms): from 6 s (108 k-points, bands at 3 k-points) to 9 s (108 k-points, bands at 68 k-points) on 4 vCPUs, summing to 21 s.", "Our DFT code, HSE06 single point (4 atoms, 108 k-points): 11 s on 16 vCPUs (Intel Xeon).", "Our DFT code, r²SCAN DFPT Γ-point phonons, permittivity and Born charges with their ground state (4 atoms, 196 k-points, further k-points of its own for the field's response): 69 s on 4 vCPUs (Intel Xeon).", "pydefect, finite-size charge corrections, 29 runs: 1 to 3 s each on 4 vCPUs, summing to 67 s.", "Its runs, timed or not, include those on the perfect crystal, and any on an element, but not those behind its hull of competing phases."]}}